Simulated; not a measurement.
{"step": "Sc(Me-amd)Cp2* → ScCp2* + Me-amd*", "covered_by": "C2H5*, 7 in the cell, or 3.4 a nm²", "abbreviations": {"Me-amd": "N,N'-dimethylacetamidinate, C4H9N2", "Cp": "cyclopentadienyl, C5H5"}, "face": "Al₃Sc(111)", "about": "Part of a network of reactions for the thermal atomic layer deposition of Al3Sc on itself. The slab was cut from the crystal at rev-vdW-DF2's lattice (a = 4.094 Å), and is 7.3 Å thick, with its lowest 50% of atoms held and Al and Sc outermost. In rev-vdW-DF2 it had the lowest surface energy of 9 endings of 5 low-index faces that aren't polar, each in its smallest cell, at chemical potentials midway between those of the film's equilibria with its two neighbouring solids. In rev-vdW-DF2's tests of this slab with Cl, CO and an adatom, a finer k-mesh than the energies' moved an energy of adsorption by up to 0.03 eV (2.3%), a wider cell (where the site was the same) by 0.04 eV (2.8%), and more held layers by 0.11 eV (7.6%), where the percentages are of those energies' mean size.", "method": "Plane-wave PAW DFT in our DFT code. rev-vdW-DF2 made the structures and vibrations, from starts that learned potentials proposed, and r²SCAN+rVV10, optB88-vdW and RPBE are single points on those structures. optB88-vdW is close kin to rev-vdW-DF2, so their agreement shows little. RPBE has no dispersion, so it binds large fragments too weakly, to the slab and to each other. A star marks what is adsorbed. Energies are electronic, with no zero-point energy unless they say so. PET-MAD ran with D3 dispersion. The slab is Al84Sc28, with its lowest 56 atoms held, in a cell of 2.03 nm² by 27.5 Å, with a dipole correction. Its k-mesh is 2×2 shifted for structures and 2×2 shifted for energies, which are extrapolated from a Gaussian smearing of 0.2 eV. Each energy had a search for lower electronic states. rev-vdW-DF2's also tested for a magnet, and the other methods have spin only where it found one. In a bond or a structure the slab's atoms are marked (s) and the layer's (l), and z is from the slab's highest atom under the layer alone. Atoms count as bonded within 1.22 times the sum of their covalent radii plus 0.1 Å, and hollows of different stacking aren't told apart. Wavenumbers are with the slab held still, so by the reduced mass the stretch of a bond to one of its atoms is too low, by up to about half where that atom is much the lighter. The layer is held still too, so the stretch of a heavy atom's bond to one of its light atoms can be several times too low. The layer's copies are spectators, and whatever the equation names is added to them. Every structure has that same count, which stay whole on the slab but are arranged anew, and its energy is taken against the layer alone, as its own search arranged it, which needn't be the lowest way. What is added can squeeze the spectators into the rest of a small cell, which can cost more than on a wide face at this coverage. Only a metal atom that is added, bare or in a complex, may bond to spectators, and not if one of its ligands is their like. Any other bond to one counts as another species, and so as another step. Whether such a layer would form, or last at a process's temperature, isn't tested here. Each reactant and product is at its lowest found, in a cell of its own with the whole layer. But Sc(Me-amd)Cp2* was sought by landing the free molecule, so a lower form may lie behind a barrier. A path may pass through such a form, and the values still count from the given one.", "the_layer_alone_in_rev-vdW-DF2": {"copies_by_their_bonds": {"C to 1 Al and 1 Sc; H to 1 Sc": 4, "C to 1 Al and 1 Sc; C to 1 Sc": 3}}, "search": "The learned potential PET-MAD began 64 scans, tried tops in 80 further arrangements of the spectators, and refined the lowest. DFT tried 4 of its lowest paths, and a lower one may exist. Moves between sites, of the spectators too, are taken to be faster than the step.", "known_errors": ["Against 15 barriers of small molecules on Ru, Rh, Ir and NiAl, derived from measurements (three are those of functionals that match molecular beams, one of them RPBE), the mean absolute error was 0.41 eV (46% of the mean size) in rev-vdW-DF2, 0.50 (55%) in r²SCAN+rVV10, 0.35 (39%) in optB88-vdW and 0.16 (18%) in RPBE. On average rev-vdW-DF2 put the 7 from the gas 0.56 eV (77%) too low, the 5 splittings on the surface 0.29 eV (31%) too low and the 3 recombinations 0.28 eV (22%) too high. In rev-vdW-DF2, 29 differences between them of over 0.2 eV (0.87 on average) were 58% off, and 86% had the right sign. So rev-vdW-DF2 missed our pass mark (0.2 eV and 25%, with differences under 50% off and 85% right in sign). RPBE met it. Trends between faces are barely tested. No measured case had a halogen, a precursor or a large ligand, or was on Mo or a silicide.", "In all 26 whole reactions that were checked against tabulated enthalpies (of metal halides, carbonyls and RuO₄), all four methods put the way from the gaseous precursor to the film too far uphill, by a mean 1.6 to 1.9 eV a molecule (47% to 57% of the mean size). Their spread doesn't show this error, and how it's shared among the steps is unknown.", "That check is of clean faces. Among spectators only two values were checked, water's binding among O on Ru and CO's barrier to burning among O on Rh (with 0.44 of a layer, against the measured 0.5), and the mean absolute error was 0.18 eV (20% of the mean size) in rev-vdW-DF2, 0.33 (37%) in r²SCAN+rVV10, 0.18 (21%) in optB88-vdW and 0.27 (30%) in RPBE. These are too few for a pass.", "A lower arrangement may exist. A fragment that is no step's reactant has seldom had such a start.", "It found one for 1 of the 2 that had none.", "In 14 random cases with no spin in the narrower cells, VASP's r²SCAN+rVV10 gave the saddles' heights over their two ends within 0.008 eV of this program's on average (1.0% of their mean size), and 0.04 eV at worst."], "outcome": "On the lowest proposed path DFT found no saddle, and its products relaxed straight back to the reactants. The path may rise further, so the barrier is a lower bound for it. The top is no stationary point: DFT relaxed it with its reacting coordinates held where PET-MAD's path was highest, and with springs on any other bond within the adsorbate that was about to part.", "top_above_the_reactants_eV": {"covered": {"r²SCAN+rVV10": 3.49, "optB88-vdW": 3.19, "RPBE": 4.26}}, "top_above_the_free_molecule_eV": {"covered": {"r²SCAN+rVV10": 2.65, "optB88-vdW": 2.11, "RPBE": 4.79, "signs": "agree"}}, "rates": {"about": "By transition-state theory, at kT/h over the highest in free energy of the top and the two sides, with no tunnelling, diffusion or count of equivalent paths. Where two fragments meet, a constant is per site, and is to be multiplied by both coverages. The adsorbate's atoms vibrate harmonically on a rigid slab, with imaginary modes and those under 50 cm⁻¹ raised to that, which understates the entropy of what is loosely bound. They leave out the layer's own vibrations and the entropy of its arrangements. The products apart have no energy here, so no rise to them is counted.", "°C": [200, 300, 400], "forward": {"rev-vdW-DF2_zero_point_change_to_the_top_eV": -0.1, "rev-vdW-DF2_prefactor_over_the_top_at_300_°C_per_s": "3.0e+11", "log10_rate_constant_per_s": {"rev-vdW-DF2": [-21.2, -15.5, -11.5], "r²SCAN+rVV10": [-24.6, -18.3, -13.8], "optB88-vdW": [-21.4, -15.7, -11.6], "RPBE": [-32.8, -25.1, -19.6], "range": [11.6, 9.6, 8.1], "range_without_RPBE": [3.4, 2.8, 2.3]}}, "from_the_gas": {"about": "Of an ideal gas that is trapped at every collision, and then either leaves or takes this step, on 15 sites a nm². It assumes a free way to where the path begins, which may be a ready hole in the layer, so the real chance may be orders of magnitude lower.", "collisions_per_site_and_s_at_10_Pa": [5000.0, 4500.0, 4200.0], "log10_chance_per_collision_if_the_way_in_is_free": {"rev-vdW-DF2": [-32.5, -28.1, -25.0], "r²SCAN+rVV10": [-35.6, -30.7, -27.2], "optB88-vdW": [-29.9, -25.9, -23.1], "RPBE": [-58.5, -49.6, -43.2], "range": [28.6, 23.7, 20.1], "range_without_RPBE": [5.7, 4.8, 4.1]}}}, "in_rev-vdW-DF2": {"apart": {"Sc(Me-amd)Cp2*": "it lies clear of the slab"}, "along_the_path": {"before": {"eV_against_the_top_on_the_structures_mesh": -2.83, "parting_Sc1–N12_Å": 2.16, "bonded": "C to 1 Sc (×5)"}, "top": {"eV_against_the_top_on_the_structures_mesh": 0.0, "parting_Sc1–N12_Å": 4.05, "bonded": "N to 1 Al; C to 1 Sc (×5)"}}, "at_the_top": {"bonds_to_the_slab_Å": {"N6–Al(s)": [1.96], "C17–Sc(s)": [2.51], "C19–Sc(s)": [2.53], "C21–Sc(s)": [2.52], "C23–Sc(s)": [2.53], "C25–Sc(s)": [2.5]}, "own_bonds_Å": {"C2–N6": 1.46, "N6–C7": 1.38, "C7–C8": 1.52, "C7–N12": 1.3, "N12–C13": 1.45, "Sc1–C17": 2.33, "Sc1–C19": 2.32, "C17–C19": 1.46, "Sc1–C21": 2.42, "C19–C21": 1.45, "Sc1–C23": 2.44, "C21–C23": 1.44, "Sc1–C25": 2.41, "C17–C25": 1.45, "C23–C25": 1.44, "Sc1–C27": 2.42, "Sc1–C29": 2.46, "C27–C29": 1.42, "Sc1–C31": 2.46, "C29–C31": 1.42, "Sc1–C33": 2.41, "C31–C33": 1.42, "Sc1–C35": 2.39, "C27–C35": 1.43, "C33–C35": 1.43}, "bader_charge_e": -1.08, "bader_charges_e": {"Sc1": 1.53, "C2": 0.29, "N6": -1.34, "C7": 1.03, "C8": -0.0, "N12": -1.13, "C13": 0.35, "C17": -0.3, "C19": -0.29, "C21": -0.28, "C23": -0.27, "C25": -0.3, "C27": -0.18, "C29": -0.17, "C31": -0.17, "C33": -0.16, "C35": -0.17}, "work_function_eV": {"the_layer_alone": 3.45, "with_it": 2.97}, "moment_of_the_cell_μB": 0.38, "wavenumbers_cm-1": "20 33 43 45 61 70 79 82 89 100 111 117 141 147 156 167 210 226 254 266 270 292 304 342 345 357 416 418 502 517 528 540 600 602 610 682 691 711 731 739 745 753 772 788 804 823 828 834 840 854 934 937 949 990 994 995 1023 1026 1028 1043 1045 1047 1063 1081 1091 1104 1111 1124 1218 1242 1275 1296 1310 1336 1339 1340 1348 1351 1373 1382 1408 1409 1412 1424 1431 1445 1454 1479 1569 2703 2862 2867 2902 2938 2943 2965 2993 3018 3036 3112 3117 3121 3127 3130 3131 3139 3142 3149", "to_the_nearest_spectators_Å": ["H22–H(l) 2.08", "H18–H(l) 2.24", "H20–H(l) 2.35"]}}, "notes": ["Sc(Me-amd)Cp2* is bound differently on the clean face (C to 1 Sc (×5)), so the two faces' values are of unlike states.", "The clean face's top is no saddle.", "The two faces' tops are bound in unlike ways, so their difference includes a change of path.", "In RPBE the reactant lies above the free molecule at this structure, so barriers and rates from that state mean little there."], "notes_on_the_results": {"doubts": ["The top, with the layer, moves an atom of the slab by about 0.76 Å, so it doesn't simply lie on the face as that was cut."]}, "run_times": ["a search for a fragment's layers with the learned potential PET-MAD (287 atoms): 15,660 s on 16 vCPUs (Intel Xeon).", "anneals by molecular dynamics, and relaxations with a learned potential, and not DFT (161 atoms): 42 s on one shared H100.", "relaxations with a learned potential, and not DFT (161 atoms): 2 s on one shared H100.", "rev-vdW-DF2 relaxation of a slab in our DFT code, 5 runs (161 atoms): 114 to 384 s each on 16 vCPUs (AMD EPYC, Intel Xeon).", "rev-vdW-DF2 single point on a slab in our DFT code, with a search for lower electronic states, 4 runs (161 to 197 atoms): 58 to 582 s each on 16 vCPUs (AMD EPYC, Intel Xeon).", "a search for a fragment's poses with the learned potential PET-MAD (148 atoms): 2,035 s on 16 vCPUs (AMD EPYC).", "a search for a step's saddles with the learned potential PET-MAD, 2 runs (148 to 197 atoms): 6,558 to 10,114 s each on 16 vCPUs (AMD EPYC).", "a search for a fragment's poses among spectators with the learned potential PET-MAD (197 atoms): 1,471 s on 16 vCPUs (AMD EPYC).", "rev-vdW-DF2 search for a saddle and its ends in our DFT code, with the learned potential PET-MAD choosing the steps (197 atoms): 15,647 s on 16 vCPUs (Intel Xeon).", "r²SCAN+rVV10 single point on a slab in our DFT code, with a search for lower electronic states, 2 runs (161 to 197 atoms): 395 to 856 s each on 16 vCPUs (Intel Xeon).", "optB88-vdW single point on a slab in our DFT code, with a search for lower electronic states, 2 runs (161 to 197 atoms): 80 to 800 s each on 16 vCPUs (Intel Xeon).", "RPBE single point on a slab in our DFT code, with a search for lower electronic states, 2 runs (161 to 197 atoms): 29 to 244 s each on 16 vCPUs (AMD EPYC, Intel Xeon).", "rev-vdW-DF2 force constants of an adsorbate by finite differences in our DFT code, 6 runs (197 atoms): 2,215 to 3,626 s each on 16 vCPUs (Intel Xeon)."]}